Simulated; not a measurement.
{"formula": "Ba2CoSi2O7", "space_group": "P-42_1m", "property": "surface energy and band edges", "of": {"face": "(1 0 0)", "termination": "O, with Ba at 1.14 Å beneath it as cut"}, "method": {"name": "r²SCAN+U (U = 2.3 eV on Co) on a slab, with HSE06 for the band edges that are marked so", "program": "dft", "known_error": "Magnets with a gap are untested, and on ten faces of other crystals ionisation energies were on average 0.8 eV too low in r²SCAN and 0.4 eV off in HSE06, and up to 1.7 and 1.1 too low. No slab in those tests had a U."}, "notes": ["The slab was started in the crystal's magnetic order, and no other was tried at the face.", "The band edges are the crystal's own, and leave out the face's states in the gap.", "The moments are sizes, for each element's outermost atoms, however deep those lie. Each is within a sphere whose radius is about 0.4 of its atom's shortest bond, so a change in that bond at the face changes the value by that alone.", "The cut isn't flat, but goes round some atoms.", "The cut breaks 13.5 Ba–O (2.66 to 2.72 Å) and 4.5 Co–O (1.99 Å) bonds per nm², for the two new faces together.", "The slab is bare and stoichiometric. A learned potential (PET-OMat) chose its cut and starting positions, from which r²SCAN+U relaxed it, with its middle held. A reconstruction may have been missed.", "The remaining notes are on the crystal's structure and ground state.", "In our tests on oxides, the gap in r²SCAN with a U missed measured ones by 0.5 eV on average, and was about as often too wide as too narrow.", "r²SCAN+U can choose the wrong magnetic order, or give one to a crystal that really has none."], "caution": "Some of these results are doubtful; see the notes after them.", "values": {"surface_energy_J_per_m2": 1.11, "ionisation_energy_eV": 5.45, "electron_affinity_eV": 1.6, "ionisation_energy_hse06_eV": 5.98, "electron_affinity_hse06_eV": 1.27, "gap_at_face_eV": 2.87, "empty_surface_states_below_conduction_bottom_eV": 0.98, "tensile_surface_stress_averaged_over_directions_N_per_m": 0.8, "outer_atoms_move_out_from_slab_middle_A": {"O": -0.07}, "moment_within_spheres_of_topmost_atoms_μB": {"Co": 2.42}, "their_moment_within_spheres_in_the_crystal_μB": {"Co": 2.54}}, "structure": {"cell": {"a": 8.239, "c": 5.415}, "sites": [["Ba", "4e", 0.1653, 0.6653, 0.4907], ["Co", "2a", 0, 0, 0], ["Si", "4e", 0.3636, 0.8636, 0.0419], ["O", "2c", 0, 0.5, 0.8632], ["O", "4e", 0.3602, 0.8602, 0.7459], ["O", "8f", 0.078, 0.1962, 0.8222]], "relaxed_in": "r²SCAN+U (U = 2.3 eV on Co)", "starting_structure": "a measured one from the Crystallography Open Database", "slab": {"atoms": 72, "thickness_A": 24.7, "surface_cell": {"a": 5.41, "b": 8.24, "gamma": 90.0}}}, "ground_state": {"method": "r²SCAN+U", "program": "dft", "energy_above_hull_meV_per_atom": 0, "magnetic_order": "antiferromagnetic"}, "notes_on_the_results": {"notes": ["In HSE06 the crystal and the slab may have their open shells in different states, so its band edges are less sure.", "In the slab's middle, the orbitals that have a U started from the crystal's own filling. Near its faces they went on from a thinner slab's, which had started from that too. The free atoms were slightly shaken. Some or all of the outer Co ions ended in another filling than the crystal's. The outer ions' other fillings weren't searched, and one may lie lower."]}, "run_times": {"this_property": ["The learned potential PET-OMat, first guess at the structure, which DFT may not use (24 atoms): 7 s on 4 vCPUs (Intel Xeon).", "The learned potential PET-OMat, screening and relaxations of candidate slabs, 4 runs: from 2.4 min (at most 96 atoms, 1 face) to 8.3 min (at most 96 atoms, 11 faces) on 16 vCPUs, summing to 18 min.", "r²SCAN+U relaxation in a fixed cell, 11 runs (spin-polarised): from 37 s (24 atoms, 36 k-points, 6 steps) to 8.4 min (48 atoms, 6 k-points, cell with vacuum, 17 steps) on 16 vCPUs (AMD EPYC), summing to 36 min.", "r²SCAN+U single point, 12 runs (spin-polarised): from 24 s (24 atoms, 54 k-points) to 4.3 min (120 atoms, 9 k-points, cell with vacuum) on 16 vCPUs (AMD EPYC), summing to 16 min.", "r²SCAN+U single point, 2 runs (24 atoms, spin-polarised): 37 s (36 k-points) and 38 s (45 k-points) on 4 vCPUs (AMD EPYC).", "r²SCAN+U single point with band energies, 3 runs (spin-polarised, cell with vacuum): from 3.8 min (72 atoms, 9 k-points, bands at 20 k-points) to 8.9 min (120 atoms, 9 k-points, bands at 17 k-points) on 16 vCPUs (AMD EPYC), summing to 17 min.", "r²SCAN+U single point with band energies, 2 runs (24 atoms, bands at 1 k-point, spin-polarised): 27 s (16 k-points) and 43 s (36 k-points) on 4 vCPUs (AMD EPYC).", "HSE06 single point with band energies (24 atoms, 16 k-points, bands at 1 k-point, spin-polarised): 87 s on 16 vCPUs (AMD EPYC).", "HSE06 single point, unfinished (72 atoms, 4 k-points, spin-polarised, cell with vacuum): 5.0 h on 32 vCPUs (AMD EPYC).", "HSE06 single point, 2 runs (48 atoms, spin-polarised, cell with vacuum): 43 min (4 k-points) and 2.3 h (6 k-points) on 16 vCPUs (AMD EPYC).", "Together these used 231 vCPU-hours.", "These runs were for 4 cuts of its faces together."]}}